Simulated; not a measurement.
{"formula": "CuScOS", "space_group": "P4/nmm", "property": "refractive index and optical absorption", "method": {"name": "r²SCAN by independent particles, moved to HSE06's gap, without excitons, local fields, phonons or spin–orbit coupling", "program": "dft", "known_error": "In our tests on 54 crystals with direct gaps over 1.2 eV, it missed the refractive index measured below the gap by 3% on average, while Abbe numbers were about a quarter too high, and absorption near the edge was often only half the measured."}, "notes": ["The onsets share the error of HSE06's gap. In our tests on 80 compounds of Cu or Ag, HSE06 missed the measured gap by 0.35 eV on average, and was usually too narrow.", "The remaining notes are on the crystal's structure and ground state.", "r²SCAN puts Cu's and Ag's filled d levels too high, so such a compound's gap is typically 0.6 to 1.1 eV too narrow, and can close."], "values": {"refractive_index_at_long_wavelengths": 2.67, "electronic_permittivity": 7.14, "refractive_index_at_589_nm": 2.88, "refractive_index_at_589_nm_by_polarisation": {"across c": 2.91, "along c": 2.83}, "birefringence_at_long_wavelengths": 0.064, "birefringence_at_589_nm": 0.082, "abbe_number": null, "onset_of_direct_absorption_at_1_per_μm_eV": 2.7, "onset_above_band_gap_eV": 0.04, "onset_of_direct_absorption_at_10_per_μm_eV": 3.14, "direct_absorption_at_589_nm_per_μm": 0, "efficiency_of_an_ideal_solar_cell_0.5_μm_thick_by_direct_absorption_percent": 8.6}, "structure": {"origin_choice": 2, "cell": {"a": 3.625, "c": 8.269}, "sites": [["Cu", "2a", 0.75, 0.25, 0], ["Sc", "2c", 0.25, 0.25, 0.3764], ["O", "2b", 0.75, 0.25, 0.5], ["S", "2c", 0.25, 0.25, 0.8123]], "relaxed_in": "r²SCAN", "starting_structure": "a calculated one from the Open Quantum Materials Database"}, "ground_state": {"method": "r²SCAN", "program": "dft", "energy_above_hull_meV_per_atom": 82, "magnetic_order": "none"}, "notes_on_the_results": {"notes": ["Every transition is moved up by 0.78 eV, which makes the least direct gap 2.66 eV, as in HSE06. That is also its band gap.", "The transition across r²SCAN's least direct gap, at Γ, is allowed: its Kane energy 2|p|²/m is 1.43 eV, as a mean over polarisations (2.2 across c and 0.00 along c). That is summed over the 2 transitions within about 0.03 eV of the lowest.", "Some polarisation reaches 1 per μm at 2.68 eV, and at 3.05 eV all of them do, a spread of 0.37 eV. By axis, it is first reached at 2.68 eV across c and 3.05 eV along c.", "Up to 10 eV, the mean ε₂, smoothed by 0.1 eV, has peaks of 8.0 at 3.6 eV, 7.6 at 4.1 eV, 8.2 at 5.3 eV and 9.3 at 7.1 eV.", "The mean index rises by 0.2260 from 656 to 486 nm, for an Abbe number of 8.3, which doesn't count, since the crystal absorbs at or near those wavelengths.", "Sunlight (AM1.5G) offers 4.4 mA/cm² above the band gap of 2.66 eV, of which a film 500 nm thick on a mirror, with no reflection at its front, absorbs 3.9. With only the radiative loss of a perfect absorber with that gap, a film's efficiency would be 8.6%."]}, "run_times": {"this_property": ["HSE06 single point with band energies (8 atoms, 147 k-points, bands at 5 k-points): 17 s on 16 vCPUs (Intel Xeon).", "r²SCAN single point with independent-particle optics (8 atoms, 144 k-points, 77 bands, k·p interpolation between the k-points): 47 s on 4 vCPUs (Intel Xeon).", "r²SCAN single point with independent-particle optics (8 atoms, 144 k-points, 1 k-point for the optics, 22 empty bands): 15 s on 4 vCPUs (Intel Xeon).", "Together these used 8.7 vCPU-minutes."]}}